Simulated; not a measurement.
{"material": "amorphous Si₉₀Zr₁₀ oxynitride with 86% N", "family": "silicate glasses and oxynitrides", "design": {"base": "Si", "second": "Zr", "second_percent": 10, "third": null, "third_percent": 0, "fourth": null, "fourth_percent": 0, "nitrogen": 86}, "nominal_atomic_percent": {"N": 50.15, "O": 8.16, "Si": 37.52, "Zr": 4.17}, "method": "One cell of this glass, which learned potentials quenched from the melt and DFT then relaxed. One cell's values scatter about the glass's. Springs kept the hot anions from pairing. So fast a quench leaves more disorder than a real glass has, and the composition may really crystallise or unmix. VASP then calculated the cells in r²SCAN+rVV10 at one k-point, without spin. A cell counts as relaxed if no force is over 0.15 eV/Å. A learned potential proposes how the ions follow a strain or a field, and directions in which it slides are pinned. That can leave one cell's modulus a fifth too high. The moduli are Voigt's averages, an upper bound. Neighbours are counted within 1.32 times the cation's usual distance to its three nearest anions, and their means are over the cations. The mean bond length averages each kind of bond's median. The formation energy is from the elements' crystals and molecules, whose runs had their own cutoff and k-meshes, with no correction. The electrons' responses are plain r²SCAN's. The spectrum is of independent electrons on a finer mesh, with the empty bands raised by HSE06's shift. Tauc's line is fitted where α is 30,000 to 200,000 per cm, and no gap is given where it ends well below the cells' lowest transitions. The index is at 633 nm, from ε∞ in a finite field, with that spectrum's dispersion.", "check_against_measurements": {"summary": "Against measurements on dense films and bulk glasses of oxides and oxynitrides, this method's mean error, and its root-mean-square error in a change, were: density 1% low and 5% (45 cases); Young's modulus 18% low and 21% (29 cases); index 1% high and 3% (34 cases); dielectric constant κ 3% low and 37% (76 cases); Tauc gap 13% low and 23% (31 cases, and 1 with no value). Over amorphous materials of all sorts, they were 1% high and 2% for 50 bond lengths, and 1% high and 13% for 53 coordination numbers. No formation energy or thermal conductivity was compared.", "properties": {"density": {"bar": "met", "least_change_taken_as_resolved": "12%"}, "Young's modulus": {"bar": "missed, with an error in a change of 21% (23% among films), against a bar of 11% and 64% for predicting no change", "least_change_taken_as_resolved": "26%"}, "refractive index": {"bar": "missed, with an error in a change of 4.1% among films, against a bar of 3.5% and 19% for predicting no change", "least_change_taken_as_resolved": "7%"}, "dielectric constant κ": {"bar": "missed, with an error in a change of 37% (45% among films), against a bar of 15% and 90% for predicting no change", "least_change_taken_as_resolved": "57%"}, "Tauc gap": {"bar": "missed, with an error in a change of 23%, against a bar of 9% and 39% for predicting no change", "least_change_taken_as_resolved": "26%"}, "mean bond length": {"bar": "missed, with an error in a change of 2.7% among films, against a bar of 2% and 22% for predicting no change", "least_change_taken_as_resolved": "4%"}, "mean coordination number": {"bar": "missed, with an error in a change of 13% (15% among films), against a bar of 10% and 69% for predicting no change", "least_change_taken_as_resolved": "17%"}}}, "atoms_in_the_cell": {"N": 48, "O": 8, "Si": 36, "Zr": 4}, "density_g_per_cm3": 3.311, "youngs_modulus_gpa": 223.675, "mean_coordination": 4.15, "mean_bond_length_angstrom": 1.79, "formation_energy_ev_per_atom": -1.379, "static_dielectric_constant": 9.015, "refractive_index": 2.067, "tauc_gap_ev": 4.047, "bulk_modulus_gpa": 151.516, "shear_modulus_gpa": 89.188, "electronic_dielectric_constant": 4.133, "hse06_gap_between_levels_at_gamma_ev": 3.937, "failures": [], "structure_from_the_learned_potential": {"cubic_cell_side_angstrom": 10.301, "positions_angstrom": {"N": [[5.976, 3.828, 2.955], [8.603, 9.574, 6.641], [6.85, 6.668, 3.482], [5.425, 9.17, 4.286], [8.114, 4.97, 1.433], [8.292, 0.371, 0.906], [8.85, 7.881, 2.197], [5.463, 5.248, 0.768], [1.346, 1.86, 7.322], [8.812, 6.997, 7.97], [1.009, 4.075, 0.963], [7.478, 4.587, 8.477], [6.238, 2.564, 0.718], [2.694, 8.651, 4.334], [9.263, 3.141, 10.068], [6.516, 7.17, 6.503], [6.676, 9.221, 7.963], [0.784, 0.941, 0.123], [9.78, 1.292, 5.359], [0.485, 8.359, 10.022], [7.213, 1.193, 3.677], [1.247, 9.517, 6.529], [0.35, 9.873, 2.101], [4.495, 2.433, 7.937], [1.426, 6.566, 5.993], [6.402, 9.167, 2.052], [1.186, 7.339, 2.403], [7.687, 8.129, 10.142], [7.805, 1.535, 8.655], [8.253, 5.527, 5.746], [4.24, 7.334, 2.367], [8.122, 3.262, 4.556], [3.464, 3.655, 1.737], [0.446, 3.915, 5.123], [5.695, 0.289, 9.857], [4.625, 1.132, 2.772], [2.518, 4.93, 3.904], [5.058, 5.719, 5.137], [2.806, 8.984, 1.103], [10.226, 8.648, 4.619], [9.587, 3.63, 7.451], [4.972, 7.814, 9.759], [9.822, 2.177, 2.632], [5.016, 2.607, 5.027], [4.592, 5.515, 7.92], [3.758, 0.523, 5.83], [2.641, 6.297, 0.367], [10.0, 6.094, 0.029]], "O": [[2.314, 1.895, 3.956], [9.471, 5.573, 3.462], [6.501, 1.113, 6.449], [2.708, 3.949, 9.244], [4.034, 8.055, 6.519], [3.208, 0.145, 8.408], [3.633, 1.699, 0.193], [2.704, 4.17, 6.572]], "Si": [[10.012, 9.921, 5.762], [2.271, 0.443, 7.065], [7.089, 1.26, 10.262], [3.83, 1.589, 4.254], [6.53, 2.776, 4.118], [5.735, 7.96, 3.071], [7.915, 9.009, 1.299], [1.05, 6.969, 0.668], [8.839, 1.812, 3.971], [4.847, 6.607, 6.604], [8.288, 6.295, 2.57], [9.616, 4.546, 0.631], [1.242, 9.642, 0.612], [6.144, 8.956, 9.502], [3.691, 4.074, 7.855], [6.007, 0.123, 3.169], [1.845, 5.082, 5.458], [9.867, 0.965, 1.443], [9.178, 4.566, 4.717], [8.603, 5.311, 7.406], [7.74, 8.143, 7.162], [4.05, 9.114, 5.277], [0.185, 2.612, 6.297], [7.485, 0.321, 7.462], [10.268, 8.454, 2.946], [5.026, 1.732, 6.471], [8.377, 3.15, 8.623], [3.795, 7.608, 0.598], [9.296, 7.496, 9.561], [2.617, 4.575, 0.517], [1.391, 8.1, 5.448], [6.74, 6.155, 5.16], [4.309, 1.11, 9.162], [6.586, 4.133, 1.41], [2.685, 8.17, 2.709], [4.556, 2.308, 1.434]], "Zr": [[4.392, 5.208, 3.142], [6.09, 5.951, 9.393], [0.882, 2.618, 9.332], [1.452, 3.41, 2.986]]}}, "structure_relaxed_by_dft": {"cubic_cell_side_angstrom": 10.296, "positions_angstrom": {"N": [[5.98, 3.832, 2.965], [8.6, 9.575, 6.631], [6.851, 6.667, 3.474], [5.416, 9.164, 4.286], [8.116, 4.966, 1.439], [8.291, 0.373, 0.903], [8.849, 7.88, 2.186], [5.465, 5.255, 0.786], [1.344, 1.858, 7.326], [8.839, 7.002, 7.95], [1.003, 4.078, 0.956], [7.479, 4.607, 8.474], [6.231, 2.568, 0.72], [2.697, 8.628, 4.348], [9.257, 3.141, 10.061], [6.515, 7.16, 6.513], [6.687, 9.211, 7.966], [0.78, 0.948, 0.121], [9.787, 1.29, 5.351], [0.495, 8.354, 10.015], [7.211, 1.192, 3.671], [1.243, 9.509, 6.529], [0.352, 9.87, 2.099], [4.492, 2.433, 7.935], [1.418, 6.554, 6.018], [6.406, 9.156, 2.053], [1.186, 7.336, 2.404], [7.68, 8.111, 10.133], [7.794, 1.54, 8.643], [8.244, 5.528, 5.736], [4.235, 7.331, 2.369], [8.126, 3.261, 4.554], [3.452, 3.643, 1.728], [0.448, 3.914, 5.12], [5.694, 0.286, 9.854], [4.628, 1.132, 2.771], [2.522, 4.917, 3.906], [5.038, 5.763, 5.124], [2.804, 8.978, 1.109], [10.216, 8.638, 4.618], [9.579, 3.627, 7.443], [4.969, 7.804, 9.751], [9.824, 2.184, 2.627], [5.01, 2.608, 5.027], [4.585, 5.511, 7.927], [3.745, 0.525, 5.828], [2.643, 6.29, 0.363], [9.992, 6.096, 0.025]], "O": [[2.309, 1.89, 3.947], [9.475, 5.581, 3.462], [6.475, 1.088, 6.44], [2.707, 3.938, 9.237], [4.035, 8.068, 6.543], [3.211, 0.136, 8.398], [3.626, 1.69, 0.188], [2.704, 4.157, 6.565]], "Si": [[10.012, 9.918, 5.758], [2.267, 0.441, 7.061], [7.084, 1.264, 10.258], [3.829, 1.59, 4.246], [6.53, 2.778, 4.122], [5.728, 7.953, 3.071], [7.915, 9.004, 1.289], [1.054, 6.959, 0.667], [8.839, 1.811, 3.966], [4.837, 6.611, 6.616], [8.291, 6.297, 2.564], [9.609, 4.547, 0.629], [1.245, 9.643, 0.607], [6.138, 8.95, 9.497], [3.689, 4.069, 7.848], [6.007, 0.118, 3.167], [1.842, 5.077, 5.458], [9.864, 0.968, 1.441], [9.18, 4.569, 4.714], [8.603, 5.321, 7.396], [7.748, 8.138, 7.154], [4.048, 9.109, 5.285], [0.183, 2.609, 6.293], [7.478, 0.321, 7.454], [10.263, 8.448, 2.944], [5.012, 1.731, 6.467], [8.362, 3.159, 8.617], [3.792, 7.604, 0.596], [9.302, 7.496, 9.547], [2.613, 4.572, 0.513], [1.385, 8.086, 5.453], [6.73, 6.163, 5.153], [4.31, 1.101, 9.157], [6.588, 4.132, 1.42], [2.683, 8.165, 2.717], [4.545, 2.301, 1.43]], "Zr": [[4.392, 5.201, 3.144], [6.077, 5.953, 9.401], [0.875, 2.62, 9.326], [1.45, 3.404, 2.979]]}}, "run_times": ["melt and quench on the learned potential PET-MAD-S 1.6 (with VASP's single points, to correct its pressure), 6 runs (96 to 103 atoms): 6,500 to 7,070 s each on 4 vCPUs (AMD EPYC).", "r²SCAN+rVV10 relaxation in VASP, 6 runs (96 to 103 atoms): 157 to 618 s each on 16 vCPUs (AMD EPYC, Intel Xeon).", "r²SCAN response to a field in VASP, 4 runs (96 to 103 atoms): 621 to 1,872 s each on 16 vCPUs (AMD EPYC, Intel Xeon).", "r²SCAN+rVV10 force constants in VASP, 4 runs (96 to 103 atoms): 488 to 798 s each on 16 vCPUs (AMD EPYC, Intel Xeon).", "r²SCAN+rVV10 elastic constants in VASP, 6 runs (96 to 103 atoms): 671 to 1,183 s each on 16 vCPUs (AMD EPYC).", "HSE06 levels in VASP, 4 runs (96 to 103 atoms): 111 to 208 s each on 16 vCPUs (AMD EPYC).", "r²SCAN optical spectrum in VASP, 4 runs (96 to 103 atoms): 277 to 916 s each on 16 vCPUs (AMD EPYC, Intel Xeon)."]}